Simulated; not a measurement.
{"formula": "Hf6CuIn2", "space_group": "P-62m", "property": "relaxed structure and formation energy", "method": {"name": "r²SCAN", "program": "dft", "known_error": "On alloys and other crystals with few anions or none in our tests, it missed measured formation enthalpies by 0.05 eV per atom and volumes by 1.5% on average. Its competing phases and elements may have used any of our builds. Put on one zero, their energies agreed within 0.13 meV per atom in nine of ten, but about one magnetic run in fifty ended in another state."}, "notes": ["A learned potential took the relaxation's first steps, and DFT finished it. No distortion of lower symmetry was looked for, except any that an order of spins or orbitals brings, so the crystal may be unstable against one.", "The values with spin–orbit coupling rest on a further run, with no atom moved. All the others leave it out.", "The hull is built from a list of measured and predicted phases of these elements, in the same method. Most of those were relaxed by a learned potential and then loosely by DFT, which in a few left the potential's cell as it was.", "In our tests the cohesive energies of 22 transition metals missed by 0.4 eV per atom on average, and a compound carries its elements' errors in proportion.", "The states at the Fermi level are averaged over about 0.1 eV.", "A label such as Hf1 counts that element's sites, in the structure's order.", "The formation energy is relative to hcp Hf, fcc Cu and tetragonal In.", "Our list of phases has no other structure of this formula, so none was compared."], "values": {"formation_energy_eV_per_atom": -0.178, "energy_above_hull_meV_per_atom": 27, "cohesive_energy_eV_per_atom": 5.39, "band_gap_eV": 0.0, "states_at_fermi_level_per_eV_per_atom": 0.71, "unenhanced_sommerfeld_coefficient_mJ_per_K2_per_mol_of_atoms": 1.67, "density_g_per_cm3": 12.01, "volume_Å3_per_atom": 20.96, "magnetic_order": "none", "formation_energy_with_spin_orbit_eV_per_atom": -0.182, "band_gap_with_spin_orbit_eV": 0.0, "states_at_fermi_level_with_spin_orbit_per_eV_per_atom": 0.72, "dimensions_of_bonding": 3, "is_polar": false, "nearest_neighbours_Å": {"Hf–Cu": 2.64, "Hf–In": 3.0}, "neighbours": {"Hf1": "4 In at 3.00 Å, 1 Cu at 3.11 Å and 8 Hf (4 at 3.22, 2 at 3.33 and 2 at 3.42 Å)", "Hf2": "2 Cu at 2.64 Å (81° apart), 2 In at 3.04 Å and 10 Hf at 3.22 to 3.47 Å", "Cu": "9 Hf (6 at 2.64 and 3 at 3.11 Å)", "In": "9 Hf (6 at 3.00 and 3 at 3.04 Å) and 2 In at 3.42 Å"}, "shortest_distances_of_other_pairs_Å": {"Cu–Cu": 3.42}, "lowest_mixture_of_other_formulas": [{"formula": "Hf3In", "space_group": "I4/mmm", "share_of_atoms": 0.711, "formation_energy_eV_per_atom": -0.185, "structure_is_by_analogy": true}, {"formula": "Hf2Cu2In", "space_group": "P4_2/mnm", "share_of_atoms": 0.222, "formation_energy_eV_per_atom": -0.283, "structure_is_from": "the Materials Project"}, {"formula": "Hf2Cu", "space_group": "I4/mmm", "share_of_atoms": 0.067, "formation_energy_eV_per_atom": -0.153, "structure_is_from": "the Materials Project"}], "energy_above_that_mixture_meV_per_atom": 27}, "structure": {"cell": {"a": 7.976, "c": 3.424}, "sites": [["Hf", "3f", 0.3898, 0, 0], ["Hf", "3g", 0.7486, 0, 0.5], ["Cu", "1a", 0, 0, 0], ["In", "2d", "1/3", "2/3", 0.5]], "relaxed_in": "r²SCAN", "before_relaxation": {"source": "a calculated one from the Alexandria database", "space_group": "P-62m", "cell": {"a": 8.037, "c": 3.418}, "sites": [["Hf", "3f", 0.3878, 0, 0], ["Hf", "3g", 0.7471, 0, 0.5], ["Cu", "1a", 0, 0, 0], ["In", "2d", "1/3", "2/3", 0.5]]}}, "notes_on_the_results": {"notes": ["No lower state came from starting with parallel or opposed spins."]}, "run_times": {"relaxation_and_ground_state": ["The learned potential PET-MAD, first guess at the structure, which DFT may not use (9 atoms): 11 s on 4 vCPUs (Intel Xeon).", "r²SCAN single point, 10 runs (9 atoms): from 20 s (250 k-points, light settings) to 66 s (250 k-points, spin-polarised, light settings) on 4 vCPUs (Intel Xeon), summing to 6.7 min.", "r²SCAN single point, 2 runs (18 atoms, spin-polarised, light settings): 36 s (5×5×5 k-mesh) and 1.7 min (180 k-points) on 16 vCPUs (Intel Xeon).", "r²SCAN relaxation (9 atoms, 275 k-points, 6 steps): 52 s on 4 vCPUs (Intel Xeon).", "r²SCAN relaxation (9 atoms, 686 k-points, 3 steps): 23 s on 16 vCPUs (Intel Xeon).", "r²SCAN single point with band energies (9 atoms, 300 k-points, bands at 140 k-points): 19 s on 16 vCPUs (Intel Xeon).", "r²SCAN single point with density of states (9 atoms, 144 k-points, 1,152-point k-mesh for the density of states): 38 s on 4 vCPUs (Intel Xeon).", "r²SCAN+SOC single point with density of states (9 atoms, 144 k-points, 1,152-point k-mesh for the density of states): 77 s on 16 vCPUs (Intel Xeon).", "Together these used 1.7 vCPU-hours."]}}